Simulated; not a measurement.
{"series": "Guests put into the same voids of amorphous Ta₄₀W₃₅Si₂₅, in which only the guest changes", "guest": "Sn", "host": "amorphous Ta₄₀W₃₅Si₂₅", "what": "One extra Sn atom, put in turn into each cell's roomiest void and the roomiest that lies 4.5 Å or more from that, and the lowest way that was found out of the place in which it comes to rest. That can be the site of a host atom, which it has pushed away. These are single hops, often uphill or with neighbours moving too, and not a path across the film.", "method": "Plane-wave PAW DFT in our DFT code, in neutral cells at the host's own lattice, with a Gaussian smearing of 0.1 eV and no vibrational terms. r²SCAN relaxed the atoms to about 0.025 eV/Å, and ran climbing-image elastic bands to 0.06, at the one k-point (¼, ¼, ¼) and without the program's default test that a top has only one unstable direction. Its energies are single points with a search for lower electronic states, on a shifted 2×2×2 mesh, with a smooth cutoff centred on 510 eV, and are extrapolated to no smearing. PBEsol and RPBE have the same structures, scaled to the host's volume in that functional, with no relaxation or search of their own, so a very low barrier can come out negative. They start from r²SCAN's state, or for a foreign guest from V to Ni afresh, with a moment on it.", "search": "The learned potential PET-MAD-S 1.6 let the guest fall, up to six times, to any lower state that it found within 2 Å or behind a barrier under 0.3 eV. It then pulled it in up to 16 directions until it rested in a well 2 Å or more away, and relaxed up to six of those paths. r²SCAN ran up to four of the lowest. From r²SCAN's start, another learned potential then made bands to up to 32 points around the guest, and r²SCAN ran up to three of the lowest. Where r²SCAN met a lower start, both searches proposed again from there, for up to six rounds in all. r²SCAN's lowest band from the last start that moves the guest 1.8 Å or more is given, with any that ends in a well preferred. In 1 of the voids a like guest's result pointed to a much lower path or site, so its path, or its whole structure with this guest in its place, was tried too, with more rounds from any lower start. ", "definitions": "The solution energy is the cell's with the guest, less the host's and that of an atom of the guest's element. Where the host relaxed to a lower state once the guest was taken out, that state is the reference (host_settled_by_eV). The barrier is the path's top over its start, and the top over the element is the sum of those two. Any settling of the glass along the path counts in its top and end. Where the guest's resting place includes the chief moves of a still lower state, which the same cell reached once a guest was taken out in another run, that one is the reference (host_settled_in_another_run_by_eV). An element's reference is its crystal, relaxed in each functional: white (β) Sn. A rate is (kT/h) exp(−barrier/kT), with that prefactor assumed, for a guest that is already at the start. It ignores the hop back, and so is no rate of diffusion. Neighbours lie within 0.45 Å of the sum of the two covalent radii. Charges and volumes are Bader's, and are null where the program warned of unstable basins at or beside the guest, and for Be, whose charges proved erratic. Moments are Hirshfeld's, and in a host that is otherwise no magnet a small one on the cell alone may be an artefact. atoms_near lists those within 3.6 Å of the guest, by their x, y and z from it in Å. band is at the one k-point, and gives each image's distance of the guest from its start in Å, and its energy in eV. Of the other bands, an unfinished one was usually stopped as too high, so its top is no saddle, and one to no well ends under 0.05 eV below its top. band's_warnings are the program's own codes. estimated_change_at_a_relaxed_volume_eV comes from the pressures and the bulk modulus, and isn't included in any value.", "lab_check": "This missed its check. It rests on three loose measurements of Cu's activation energy, with a mark of 25% on average. The last probably includes the energy of solution, and our mean top over the element is 58% under it. We found no value that we could use for amorphous Ta–N, Ta–Si–N, Ti–Si–N, W–N or a carbide. In 32 scored cases in metallic glasses the same barrier was on average 53% off, and too low in all. So these single hops' barriers and rates shouldn't be taken for those of long-range diffusion. No solution energy was checked.", "known_errors": "Sites differ, so in nitrides and carbides a case's mean solution energy has a standard error of about 0.24 eV (34% of its typical size), and its mean barrier one of 0.23 eV (18%). In other hosts those are 0.16 eV (26%) and 0.18 eV (16%). A missed path leaves a barrier too high, and a missed site leaves a solution energy too high and usually its barrier too low. A settling of the glass that no run exposed counts as binding, and leaves a solution energy too low. The later rounds of the search lowered the first round's top by over 0.1 eV in 161 of 791 voids. In 5% of hops the motion across the top is chiefly the host's, so the barrier of the guest's own step may differ. In 15 cases, a search twice as hard from another seed moved 90 solution energies by a mean of 0.24 eV (31% of their mean size): 22 down and 14 up by over 0.1 eV, and at worst by 2.0. It moved 88 barriers by a mean of 0.29 eV (22% of their mean size): 22 down and 24 up by over 0.1 eV, and at worst by 2.5. It moved those 15 cases' mean barriers by a mean of 0.16 eV (12% of their mean size). Going from the one k-point to the mesh moved 1309 barriers of voids and vacancies by a mean of 0.05 eV (5% of their mean size), and a 3×3×3 mesh then moved 16 voids' barriers by a mean of 0.02 eV (1% of their mean size). VASP's r²SCAN, on the same structures, differed from 23 barriers by a mean of 0.005 eV (0.5% of their mean size). The test of a top's order left 13 voids' barriers unchanged, 12 of them in metallic glasses. Three more, in trial cells of nitrides, gave no comparison, as the repeat found a lower start. No larger cell was tried.", "the_host": {"cells": "3 periodic cells with no surface, chosen from four or five for a low energy and no strong Bragg peak, though so small a cell can be partly ordered or demixed. Learned potentials quenched them from the melt (NEP89, under 1 GPa, at about 4 and 60 K/ps). The learned PET-MAD-S 1.6 annealed each briefly and kept whichever of 570 or more local disturbances, swaps of unlike atoms among them, lowered it, and r²SCAN relaxed it to about zero stress. Such a glass can still settle further, and a deposited film can be more porous, less pure or crystalline.", "atoms_in_a_cell": {"Si": 25, "Ta": 40, "W": 35}, "in_r²SCAN_without_spin": {"density_g_cm3": 14.7, "one_cell's_rough_bulk_modulus_GPa": 240, "states_at_the_Fermi_level_per_eV_and_atom": 0.52, "mean_Bader_charges_e": {"Si": -0.92, "Ta": 0.78, "W": -0.23}}}, "over_the_voids": {"solution_energy_eV": {"count": 6, "mean": {"r²SCAN": 1.86, "PBEsol": 1.75, "RPBE": 1.93}, "r²SCAN's_range": [0.99, 2.59], "r²SCAN's_standard_error": 0.26, "methods'_agreement_beyond_0.05_eV": {"on_each_member's_sign": {"agree": 6, "disagree": 0}, "on_each_pair's_order": {"agree": 13, "disagree": 0, "too_close_to_tell": 2}}}, "barrier_eV": {"count": 6, "mean": {"r²SCAN": 1.84, "PBEsol": 1.78, "RPBE": 1.69}, "r²SCAN's_range": [0.71, 3.96], "r²SCAN's_standard_error": 0.5, "methods'_agreement_beyond_0.05_eV": {"on_each_member's_sign": {"agree": 6, "disagree": 0}, "on_each_pair's_order": {"agree": 14, "disagree": 0, "too_close_to_tell": 1}}}, "top_over_the_element_eV": {"count": 6, "mean": {"r²SCAN": 3.7, "PBEsol": 3.52, "RPBE": 3.63}, "r²SCAN's_range": [2.92, 4.95], "r²SCAN's_standard_error": 0.31, "methods'_agreement_beyond_0.05_eV": {"on_each_member's_sign": {"agree": 6, "disagree": 0}, "on_each_pair's_order": {"agree": 15, "disagree": 0}}}}, "voids": [{"cell": 1, "took_the_site_of_a_host_atom": "Si", "barrier_eV": {"PBEsol": 2.51, "RPBE": 2.44}, "end_over_start_eV": {"PBEsol": 1.35, "RPBE": 1.38}, "log10_of_the_hop's_rate_per_s": {"100 °C": {"r²SCAN": -21.1, "PBEsol": -21.0, "RPBE": -20.0, "spread": 1.1}, "400 °C": {"r²SCAN": -5.7, "PBEsol": -5.6, "RPBE": -5.1, "spread": 0.6}}, "in_r²SCAN": {"start's_distance_from_the_void_Å": 1.6, "at_the_start": {"neighbours": {"Si": {"count": 2, "shortest_Å": 2.58, "mean_Å": 2.74}, "Ta": {"count": 5, "shortest_Å": 2.71, "mean_Å": 2.92}, "W": {"count": 2, "shortest_Å": 2.72, "mean_Å": 2.8}}, "charge_e": -0.26, "volume_Å³": 19.9, "moment_μB": 0.0, "atoms_near": "Si -2.29 -1.18 0.11; Ta 1.53 -0.08 -2.24; W -2.42 1.25 -0.07; Ta 2.41 0.81 0.97; Ta -0.50 0.29 2.80; W -0.65 1.88 -2.08; Si -0.49 -2.28 1.74; Ta -1.88 -0.59 -2.34; Si 1.79 -2.37 -0.99; Ta -0.71 -3.07 -0.71; Si 1.12 3.12 0.15"}, "host_atoms_displaced_over_1_Å_at_the_start": {"Si": 1}, "rise_in_the_cell's_pressure_on_insertion_GPa": 3.49, "estimated_change_at_a_relaxed_volume_eV": {"solution_energy": -0.26, "barrier": -0.08}, "at_the_top": {"neighbours": {"Si": {"count": 2, "shortest_Å": 2.55, "mean_Å": 2.63}, "Ta": {"count": 3, "shortest_Å": 2.61, "mean_Å": 2.93}, "W": {"count": 6, "shortest_Å": 2.69, "mean_Å": 3.16}}, "charge_e": 0.0, "volume_Å³": 20.0, "moment_μB": 0.0}, "moving_most_across_the_top": "the guest", "at_the_end": {"neighbours": {"Ta": {"count": 4, "shortest_Å": 2.64, "mean_Å": 2.97}, "W": {"count": 6, "shortest_Å": 2.73, "mean_Å": 2.95}}, "charge_e": -0.21, "volume_Å³": 19.5, "moment_μB": 0.0}, "jump_Å": 3.13, "neighbours_left_behind": 7, "other_atoms_that_moved_over_1_Å": ["Ta 2.0", "Ta 1.5", "Si 1.1"], "band": [[0.0, 0.0], [0.1, 0.11], [0.2, 0.5], [1.0, 1.17], [1.5, 1.55], [1.9, 2.2], [2.5, 2.69], [2.7, 2.4], [2.9, 2.07], [3.0, 1.87], [3.1, 1.6]], "other_bands'_tops_eV": ["3.04 (unfinished)"], "moved_with_spin": false, "rise_in_the_cell's_pressure_from_start_to_top_GPa": 0.5}}, {"cell": 1, "took_the_site_of_a_host_atom": "Si", "solution_energy_eV": {"r²SCAN": 0.99, "PBEsol": 1.05, "RPBE": 1.2}, "barrier_eV": {"r²SCAN": 3.96, "PBEsol": 3.68, "RPBE": 3.67}, "top_over_the_element_eV": {"r²SCAN": 4.95, "PBEsol": 4.73, "RPBE": 4.86}, "end_over_start_eV": {"r²SCAN": 1.0, "PBEsol": 0.91, "RPBE": 0.94}, "log10_of_the_hop's_rate_per_s": {"100 °C": {"r²SCAN": -40.6, "PBEsol": -36.8, "RPBE": -36.6, "spread": 4.0}, "400 °C": {"r²SCAN": -16.5, "PBEsol": -14.4, "RPBE": -14.3, "spread": 2.2}}, "in_r²SCAN": {"start's_distance_from_the_void_Å": 2.1, "at_the_start": {"neighbours": {"Si": {"count": 2, "shortest_Å": 2.8, "mean_Å": 2.84}, "Ta": {"count": 5, "shortest_Å": 2.73, "mean_Å": 2.96}, "W": {"count": 4, "shortest_Å": 2.7, "mean_Å": 2.9}}, "charge_e": -0.26, "volume_Å³": 19.4, "moment_μB": 0.0, "atoms_near": "W 0.98 0.90 -2.35; W -1.77 -0.70 1.93; Ta -0.57 2.56 -0.76; Ta 1.56 -2.10 0.83; Si 0.97 -0.22 2.62; Si -1.14 -0.74 -2.55; Ta -1.53 -2.42 -0.48; W 2.87 -0.26 -0.62; Ta 2.24 2.29 0.06; Ta 0.97 -2.28 -2.08; W -1.09 1.80 2.48"}, "host_atoms_displaced_over_1_Å_at_the_start": {"Si": 1}, "rise_in_the_cell's_pressure_on_insertion_GPa": 3.11, "estimated_change_at_a_relaxed_volume_eV": {"solution_energy": -0.2, "barrier": -0.02}, "at_the_top": {"neighbours": {"Si": {"count": 2, "shortest_Å": 2.55, "mean_Å": 2.66}, "Ta": {"count": 4, "shortest_Å": 2.68, "mean_Å": 2.85}, "W": {"count": 5, "shortest_Å": 2.68, "mean_Å": 2.95}}, "charge_e": -0.35, "volume_Å³": 18.7, "moment_μB": 0.0}, "moving_most_across_the_top": "Ta, 2.7 Å from the guest", "at_the_end": {"neighbours": {"Si": {"count": 1, "shortest_Å": 2.91, "mean_Å": 2.91}, "Ta": {"count": 5, "shortest_Å": 2.73, "mean_Å": 3.04}, "W": {"count": 6, "shortest_Å": 2.77, "mean_Å": 2.94}}, "charge_e": -0.35, "volume_Å³": 19.4, "moment_μB": 0.0}, "jump_Å": 2.53, "neighbours_left_behind": 5, "other_atoms_that_moved_over_1_Å": ["Si 3.2", "Ta 2.7"], "band": [[0.0, 0.0], [0.1, 0.23], [0.8, 1.59], [1.3, 2.52], [1.7, 3.27], [2.0, 3.95], [2.1, 3.27], [2.3, 2.26], [2.5, 1.73], [2.6, 1.29], [2.5, 0.95]], "other_bands'_tops_eV": ["4.06", "4.34 (unfinished)", "6.02 (unfinished)", "6.04 (unfinished)"], "moved_with_spin": false, "rise_in_the_cell's_pressure_from_start_to_top_GPa": 0.13}}, {"cell": 2, "took_the_site_of_a_host_atom": "Si", "solution_energy_eV": {"r²SCAN": 2.59, "PBEsol": 2.53, "RPBE": 2.58}, "barrier_eV": {"r²SCAN": 0.88, "PBEsol": 0.76, "RPBE": 0.77}, "top_over_the_element_eV": {"r²SCAN": 3.47, "PBEsol": 3.3, "RPBE": 3.35}, "end_over_start_eV": {"r²SCAN": 0.23, "PBEsol": 0.2, "RPBE": 0.27}, "log10_of_the_hop's_rate_per_s": {"100 °C": {"r²SCAN": 1.0, "PBEsol": 2.6, "RPBE": 2.5, "spread": 1.6}, "400 °C": {"r²SCAN": 6.6, "PBEsol": 7.4, "RPBE": 7.4, "spread": 0.8}}, "in_r²SCAN": {"start's_distance_from_the_void_Å": 1.7, "at_the_start": {"neighbours": {"Si": {"count": 1, "shortest_Å": 2.59, "mean_Å": 2.59}, "Ta": {"count": 7, "shortest_Å": 2.72, "mean_Å": 2.97}, "W": {"count": 3, "shortest_Å": 2.74, "mean_Å": 2.87}}, "charge_e": -0.43, "volume_Å³": 19.5, "moment_μB": 0.0}, "host_atoms_displaced_over_1_Å_at_the_start": {"Si": 1, "Ta": 1}, "rise_in_the_cell's_pressure_on_insertion_GPa": 3.43, "estimated_change_at_a_relaxed_volume_eV": {"solution_energy": -0.25, "barrier": -0.01}, "at_the_top": {"neighbours": {"Si": {"count": 2, "shortest_Å": 2.59, "mean_Å": 2.66}, "Ta": {"count": 5, "shortest_Å": 2.7, "mean_Å": 2.8}, "W": {"count": 3, "shortest_Å": 2.59, "mean_Å": 2.95}}, "charge_e": -0.42, "volume_Å³": 18.7, "moment_μB": 0.0}, "moving_most_across_the_top": "Si, 2.7 Å from the guest", "at_the_end": {"neighbours": {"Si": {"count": 2, "shortest_Å": 2.52, "mean_Å": 2.56}, "Ta": {"count": 5, "shortest_Å": 2.62, "mean_Å": 2.82}, "W": {"count": 3, "shortest_Å": 2.57, "mean_Å": 2.84}}, "charge_e": -0.52, "volume_Å³": 17.9, "moment_μB": 0.0}, "jump_Å": 1.98, "neighbours_left_behind": 5, "other_atoms_that_moved_over_1_Å": ["Si 2.0", "Ta 1.4"], "band": [[0.0, 0.0], [0.4, 0.15], [1.2, 0.79], [1.7], [1.9, 0.94], [2.0, 0.73], [2.0, 0.3], [2.0, 0.15]], "other_bands'_tops_eV": ["1.03", "1.03", "2.53 (unfinished)"], "moved_with_spin": false, "rise_in_the_cell's_pressure_from_start_to_top_GPa": 0.05}}, {"cell": 2, "took_the_site_of_a_host_atom": "Si", "solution_energy_eV": {"r²SCAN": 2.35, "PBEsol": 2.19, "RPBE": 2.37}, "barrier_eV": {"r²SCAN": 1.4, "RPBE": 1.2}, "top_over_the_element_eV": {"r²SCAN": 3.75, "PBEsol": 3.56, "RPBE": 3.57}, "end_over_start_eV": {"r²SCAN": 0.47, "PBEsol": 0.51, "RPBE": 0.41}, "log10_of_the_hop's_rate_per_s": {"100 °C": {"r²SCAN": -6.1, "PBEsol": -5.6, "RPBE": -3.3, "spread": 2.8}, "400 °C": {"r²SCAN": 2.6, "PBEsol": 2.9, "RPBE": 4.1, "spread": 1.5}}, "in_r²SCAN": {"start's_distance_from_the_void_Å": 1.4, "at_the_start": {"neighbours": {"Si": {"count": 1, "shortest_Å": 2.58, "mean_Å": 2.58}, "Ta": {"count": 7, "shortest_Å": 2.75, "mean_Å": 2.91}, "W": {"count": 2, "shortest_Å": 2.63, "mean_Å": 2.91}}, "charge_e": -0.59, "volume_Å³": 20.4, "moment_μB": 0.0}, "host_atoms_displaced_over_1_Å_at_the_start": {"Si": 1}, "rise_in_the_cell's_pressure_on_insertion_GPa": 2.98, "estimated_change_at_a_relaxed_volume_eV": {"solution_energy": -0.19, "barrier": -0.17}, "at_the_top": {"neighbours": {"Si": {"count": 2, "shortest_Å": 2.61, "mean_Å": 2.75}, "Ta": {"count": 6, "shortest_Å": 2.58, "mean_Å": 3.02}, "W": {"count": 2, "shortest_Å": 2.57, "mean_Å": 2.88}}, "charge_e": -0.37, "volume_Å³": 20.0, "moment_μB": 0.0}, "moving_most_across_the_top": "the guest", "at_the_end": {"neighbours": {"Si": {"count": 2, "shortest_Å": 2.45, "mean_Å": 2.61}, "Ta": {"count": 8, "shortest_Å": 2.82, "mean_Å": 3.03}, "W": {"count": 1, "shortest_Å": 2.6, "mean_Å": 2.6}}, "charge_e": -0.46, "volume_Å³": 20.0, "moment_μB": 0.0}, "jump_Å": 3.13, "neighbours_left_behind": 7, "other_atoms_that_moved_over_1_Å": ["Si 1.9", "Si 1.8", "W 1.1"], "band": [[0.0, 0.0], [0.4, 0.23], [0.8, 0.55], [1.2, 0.76], [1.5, 1.16], [1.9, 1.37], [2.2, 1.42], [2.8, 1.16], [2.9, 1.11], [2.9, 0.79], [3.1, 0.47]], "other_bands'_tops_eV": ["1.55 (unfinished)", "2.20 (unfinished)", "3.23 (unfinished)", "3.83 (unfinished)"], "moved_with_spin": false, "rise_in_the_cell's_pressure_from_start_to_top_GPa": 1.14}}, {"cell": 3, "solution_energy_eV": {"PBEsol": 1.19, "RPBE": 1.53}, "barrier_eV": {"r²SCAN": 1.55, "RPBE": 1.44}, "top_over_the_element_eV": {"r²SCAN": 2.92, "PBEsol": 2.73, "RPBE": 2.97}, "end_over_start_eV": {"r²SCAN": 1.25, "PBEsol": 1.34, "RPBE": 1.16}, "log10_of_the_hop's_rate_per_s": {"100 °C": {"r²SCAN": -8.1, "PBEsol": -7.9, "RPBE": -6.6, "spread": 1.5}, "400 °C": {"r²SCAN": 1.5, "PBEsol": 1.6, "RPBE": 2.3, "spread": 0.8}}, "host_settled_in_another_run_by_eV": {"r²SCAN": 0.33}, "in_r²SCAN": {"start's_distance_from_the_void_Å": 1.1, "at_the_start": {"neighbours": {"Si": {"count": 1, "shortest_Å": 2.55, "mean_Å": 2.55}, "Ta": {"count": 5, "shortest_Å": 2.64, "mean_Å": 2.8}, "W": {"count": 2, "shortest_Å": 2.95, "mean_Å": 2.96}}, "charge_e": -0.49, "volume_Å³": 20.2, "moment_μB": 0.0}, "host_atoms_displaced_over_1_Å_at_the_start": {"Si": 1, "Ta": 1}, "rise_in_the_cell's_pressure_on_insertion_GPa": 2.37, "estimated_change_at_a_relaxed_volume_eV": {"solution_energy": -0.15, "barrier": -0.02}, "at_the_top": {"neighbours": {"Si": {"count": 2, "shortest_Å": 2.51, "mean_Å": 2.55}, "Ta": {"count": 5, "shortest_Å": 2.72, "mean_Å": 2.9}, "W": {"count": 3, "shortest_Å": 2.6, "mean_Å": 2.85}}, "charge_e": -0.44, "volume_Å³": 19.2, "moment_μB": 0.0, "atoms_near": "Si 2.20 -0.03 1.21; Si -2.45 -0.21 -0.84; W -1.84 1.09 1.48; Ta 1.63 1.84 -1.17; Ta 2.09 -1.29 -1.20; Ta -1.61 -2.00 1.05; W -0.63 -1.71 -2.12; Ta 0.77 2.23 1.94; W -0.85 3.02 -0.43; Ta 0.35 -0.45 3.17"}, "moving_most_across_the_top": "Ta, 2.7 Å from the guest", "at_the_end": {"neighbours": {"Si": {"count": 2, "shortest_Å": 2.55, "mean_Å": 2.59}, "Ta": {"count": 5, "shortest_Å": 2.63, "mean_Å": 2.89}, "W": {"count": 3, "shortest_Å": 2.53, "mean_Å": 2.72}}, "charge_e": -0.49, "volume_Å³": 18.4, "moment_μB": 0.0}, "jump_Å": 2.48, "neighbours_left_behind": 3, "other_atoms_that_moved_over_1_Å": ["Ta 1.6", "Si 1.3"], "band": [[0.0, 0.0], [0.1, 0.28], [0.3, 0.65], [0.9, 1.31], [1.4, 1.54], [1.9, 1.54], [2.1, 1.64], [2.3, 1.54], [2.4, 1.41], [2.5, 1.39]], "other_bands'_tops_eV": ["1.64", "1.64", "2.03 (unfinished)", "2.06 (unfinished)", "5.15 (unfinished)", "2.01 (unfinished)"], "moved_with_spin": false, "rise_in_the_cell's_pressure_from_start_to_top_GPa": 0.13}}, {"cell": 3, "solution_energy_eV": {"r²SCAN": 2.32, "PBEsol": 2.07, "RPBE": 2.39}, "barrier_eV": {"r²SCAN": 0.71, "PBEsol": 0.8, "RPBE": 0.64}, "top_over_the_element_eV": {"r²SCAN": 3.03, "PBEsol": 2.87, "RPBE": 3.03}, "end_over_start_eV": {"r²SCAN": 0.55, "PBEsol": 0.74, "RPBE": 0.56}, "log10_of_the_hop's_rate_per_s": {"100 °C": {"r²SCAN": 3.3, "PBEsol": 2.1, "RPBE": 4.2, "spread": 2.1}, "400 °C": {"r²SCAN": 7.8, "PBEsol": 7.2, "RPBE": 8.3, "spread": 1.1}}, "in_r²SCAN": {"start's_distance_from_the_void_Å": 0.6, "at_the_start": {"neighbours": {"Si": {"count": 2, "shortest_Å": 2.58, "mean_Å": 2.71}, "Ta": {"count": 5, "shortest_Å": 2.62, "mean_Å": 2.9}, "W": {"count": 3, "shortest_Å": 2.72, "mean_Å": 2.92}}, "charge_e": -0.31, "volume_Å³": 18.5, "moment_μB": 0.0}, "host_atoms_displaced_over_1_Å_at_the_start": {"Si": 1}, "rise_in_the_cell's_pressure_on_insertion_GPa": 2.84, "estimated_change_at_a_relaxed_volume_eV": {"solution_energy": -0.17, "barrier": -0.08}, "at_the_top": {"neighbours": {"Si": {"count": 1, "shortest_Å": 2.43, "mean_Å": 2.43}, "Ta": {"count": 4, "shortest_Å": 2.66, "mean_Å": 2.76}, "W": {"count": 3, "shortest_Å": 2.58, "mean_Å": 2.87}}, "charge_e": -0.49, "volume_Å³": 19.1, "moment_μB": 0.0, "atoms_near": "Si 1.62 0.62 -1.71; W -2.10 0.50 -1.42; Ta 2.11 -1.12 1.17; Ta -1.27 1.00 2.15; Ta -1.40 -2.30 0.30; W 1.41 -2.16 -1.29; Ta -0.20 2.59 -1.47; Si 0.73 2.79 1.08; W -0.93 -1.65 -2.51; Si 1.31 1.06 2.69; Si -3.28 -0.27 0.55"}, "moving_most_across_the_top": "the guest", "at_the_end": {"neighbours": {"Si": {"count": 1, "shortest_Å": 2.79, "mean_Å": 2.79}, "Ta": {"count": 5, "shortest_Å": 2.6, "mean_Å": 2.77}, "W": {"count": 2, "shortest_Å": 2.69, "mean_Å": 2.74}}, "charge_e": -0.6, "volume_Å³": 19.8, "moment_μB": 0.0}, "jump_Å": 1.95, "neighbours_left_behind": 5, "other_atoms_that_moved_over_1_Å": ["Ta 1.2", "Si 1.2"], "band": [[0.0, 0.0], [0.2, 0.12], [0.4, 0.25], [0.8, 0.15], [0.6, 0.45], [0.8, 0.81], [0.9, 0.76], [1.2], [1.7, 0.31], [1.9, 0.23], [1.9, 0.67]], "band's_warnings": ["neb_end_point"], "other_bands'_tops_eV": ["0.96", "1.18", "1.50", "1.50", "1.50"], "proposed_paths_that_gave_no_band": 1, "moved_with_spin": false, "rise_in_the_cell's_pressure_from_start_to_top_GPa": 0.59}}], "run_times": ["a search for paths on the learned potential PET-MAD-S 1.6 (101 atoms): 4,782 s on 16 vCPUs (AMD EPYC).", "r²SCAN relaxations and elastic bands in our DFT code, for a guest in a void, 15 runs (101 atoms): 34 to 121 s each on one H100.", "searches for saddles and their ends with a learned potential, and not DFT, 6 runs (101 atoms): 31 to 154 s each on one shared H100.", "searches for lower electronic states, and single points in r²SCAN, PBEsol and RPBE, in our DFT code, 7 runs (100 to 101 atoms): 45 to 139 s each on one H100.", "a search for paths on the learned potential PET-MAD-S 1.6 (101 atoms): 3,116 s on 4 vCPUs (AMD EPYC).", "r²SCAN relaxation of an element's crystal in our DFT code (2 atoms): 33 s on 8 vCPUs (AMD EPYC).", "PBEsol relaxation of an element's crystal in our DFT code (2 atoms): 26 s on 8 vCPUs (AMD EPYC).", "RPBE relaxation of an element's crystal in our DFT code (2 atoms): 28 s on 8 vCPUs (AMD EPYC).", "searches for lower electronic states, and single points in r²SCAN, PBEsol and RPBE, in our DFT code, 2 runs (100 atoms): 38 to 43 s each on one H200."]}